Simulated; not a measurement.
{"material": "amorphous HfSiO₄", "defect": "B in place of Si", "method": "These results are calculated by density functional theory, in the hybrid HSE06 unless a key names another functional. The film is modelled by 6 periodic cells, with no surface, which were chosen from 8 for a low energy, a wide gap and few dangling bonds. First the learned potential PET-MAD-S 1.6 quenched them from the melt at about 70 K/ps, with springs to keep hot anions from pairing. r²SCAN then aged each by keeping whichever of over 100 local disturbances lowered it, and r²SCAN+rVV10 relaxed it to zero stress. Plain r²SCAN then relaxed its atoms once more. Each site is a random Si atom of a cell. The film only relaxes about the defect, and isn't melted or annealed with it, so an impurity that was there during growth may be bonded otherwise. Our plane-wave PAW DFT code relaxed each charge at fixed volume and spin, first in r²SCAN (500 eV) from distorted starts and from the neighbouring charges' structures, and then in HSE06 (450 eV) from the best of those, at Γ. Spin–orbit coupling and zero-point motion are left out. Charged cells have Kumagai and Oba's correction, and vertical levels that of Gake et al., both in our own code, with the film's dielectric constants from perturbation theory in r²SCAN, at Γ in one to three of its cells.", "known_error": "In our tests, mostly on vacancies, H and main-group guests in oxides and nitrides, a site's thermodynamic level in HSE06 moved by 0.05 eV in VASP at the same structures (root mean square), by 0.2 in a cell four times as large, and by 0.2 with 60% more starts, which moved a mean of six sites by 0.1. Most hardly moved, and a few by 1 eV or more. Those starts moved HSE06's vertical levels by 0.4 eV, and formation energies in both HSE06 and r²SCAN by 0.2, apart from two sites in Si₃N₄. Where we compared them, HSE06's gaps of such cells lay from about 1.5 eV under measured ones (SiO₂ and AlN) to about 1 over (Nb₂O₅), so whether a level near an edge is in a real film's gap isn't settled.", "check_against_measurements": "In HSE06, eleven vertical levels in amorphous oxides were 0.9 eV from measured absorption, photoemission and detrapping energies (root mean square), which misses our bar of 0.6, though an absorption also has the attraction that these leave out. The error in a change was 1.2 eV, against 2.1 for predicting none. HSE06's thermodynamic levels in two silicate glasses failed against redox potentials in melts: under 80% of pairs were in order, and changes were worse than predicting none. A melt compensates each charge and these cells don't, and the errors follow the defect's charge, by about 1 eV for each unit.", "definitions": "A level is the Fermi level at which two relaxed charges are equal in energy, whatever barrier lies between them. A vertical level keeps the atoms of its first charge, and has no attraction between electron and hole. Each method's edges are its own highest filled and lowest empty levels of the same cell with nothing added. They can be tail states, and they and the film's own traps can lie on the miscoordinated atoms that a fast quench leaves. U is the level at which a charge gains an electron less that at which it loses one. It is given only at sites where every carrier is on or beside the defect, and the spin on the B changes in both steps with no bond between anions made or broken, so its mean needn't be the difference of the mean levels. A carrier counts as spread if under about half of it lies in a sphere of 15 atoms' volume. So small a cell can't hold a shallow, hydrogen-like state. A state with no unpaired electron is spin-restricted. Each method has its own state of each charge, which is the lowest that it found, except that one with a spread carrier has to be 0.7 eV lower to count, and one with a carrier trapped elsewhere 0.5 eV. Charges that weren't tried can be lower, as the film itself can trap further carriers. A bond is any contact within 0.45 Å of the covalent radii's sum that no third atom bridges at over 80°. Formation energies have the Fermi level at the method's own valence edge, and exchange atoms with α-rhombohedral B and Si. They leave out what the glass itself gained, where undoing the defect shows a gain. If the B held all the change, its formal valence would be the charge plus 4.", "charges_tried": ["0", "−1"], "sites": 6, "levels": [{"charges": "0/−1", "above_valence_edge_in_hse06_ev": {"mean": 1.38, "standard_deviation": 0.33, "sites": 6}, "below_conduction_edge_in_hse06_ev": {"mean": 4.56, "standard_deviation": 0.33, "sites": 6}, "above_valence_edge_by_site_in_hse06_ev": [1.35, 1.92, 1.02, 1.38, 1.08, 1.53], "above_valence_edge_where_all_carriers_are_on_or_beside_the_defect_in_hse06_ev": {"mean": 1.44, "standard_deviation": 0.33, "sites": 5}, "above_valence_edge_in_r2scan_ev": {"mean": 0.59, "standard_deviation": 0.39, "sites": 6}, "notes_on_hse06": ["At 5 of the 6 sites the spin changes on the atoms beside the B, and hardly on the B itself.", "At 1 of the 6 sites a carrier lies mainly on the film's atoms beyond the defect's first neighbours at charge 0, in a trap that the film has anyway or that the defect made."]}], "vertical_levels": [{"from_charge": "0", "to_charge": "−1", "above_valence_edge_in_hse06_ev": {"mean": 3.44, "standard_deviation": 0.47, "sites": 5}, "below_conduction_edge_in_hse06_ev": {"mean": 2.51, "standard_deviation": 0.51, "sites": 5}, "above_valence_edge_by_site_in_hse06_ev": [3.38, 3.61, 2.73, 4.04, null, 3.43], "notes_on_hse06": ["At 1 of the 6 sites there is no value, as a carrier lay away from the defect, the orbital nearest the gap wasn't the defect's, the changed state wasn't found on it, or a calculation failed. The mean leaves such sites out."]}, {"from_charge": "−1", "to_charge": "0", "above_valence_edge_in_hse06_ev": {"mean": 0.24, "standard_deviation": 0.21, "sites": 3}, "below_conduction_edge_in_hse06_ev": {"mean": 5.67, "standard_deviation": 0.13, "sites": 3}, "above_valence_edge_by_site_in_hse06_ev": [0.18, 0.47, null, null, null, 0.06], "notes_on_hse06": ["At 3 of the 6 sites there is no value, as a carrier lay away from the defect, the orbital nearest the gap wasn't the defect's, the changed state wasn't found on it, or a calculation failed. The mean leaves such sites out."]}], "states_in_hse06": [{"charge": "0", "sites_by_where_its_carriers_lie": {"on or beside the defect": 5, "some trapped elsewhere in the film": 1}, "sites_where_it_is_the_lowest_of_the_charges_tried_somewhere_in_the_gap": 6, "sites_by_unpaired_electrons": {"1": 6}, "sites_by_element_with_most_spin": {"O": 6}, "the_guests_spin_and_bonds_are_of": "the 5 of these sites with no carrier elsewhere", "spin_on_the_added_B_where_the_state_has_unpaired_electrons": {"mean": -0.01, "standard_deviation": 0.0, "sites": 5}, "bonds_of_the_added_B": {"O": {"mean_number": 4.0, "mean_length_angstrom": 1.47}}, "formation_energy_in_r2scan_ev": {"mean": 3.87, "standard_deviation": 0.23, "sites": 6}}, {"charge": "−1", "sites_where_it_is_the_lowest_of_the_charges_tried_somewhere_in_the_gap": 6, "sites_by_unpaired_electrons": {"0": 6}, "bonds_of_the_added_B": {"O": {"mean_number": 3.7, "mean_length_angstrom": 1.45}}, "formation_energy_in_r2scan_ev": {"mean": 4.46, "standard_deviation": 0.36, "sites": 6}}], "film": {"cells": 6, "atoms_in_a_cell": {"Hf": 18, "O": 72, "Si": 18}, "atoms_of_all_its_cells_by_number_of_bonds_in_r2scan": {"Hf": {"5": 20, "6": 59, "7": 25, "8": 4}, "O": {"2": 219, "3": 196, "4": 17}, "Si": {"4": 107, "5": 1}}, "density_in_r2scan_rvv10_g_per_cm3": 5.42, "static_dielectric_constant_in_r2scan": 9.19, "electronic_dielectric_constant_in_r2scan": 3.09, "gap_in_hse06_ev": 5.94, "gap_in_r2scan_ev": 4.77, "cells_found_to_trap_one_hole_stably_with_nothing_added_in_hse06": "6 of 6", "level_of_that_hole_above_valence_edge_in_hse06_ev": {"mean": 0.82, "standard_deviation": 0.19, "sites": 6}, "cells_found_to_trap_one_electron_stably_with_nothing_added_in_hse06": "6 of 6", "level_of_that_electron_above_valence_edge_in_hse06_ev": {"mean": 5.36, "standard_deviation": 0.13, "sites": 6}}, "run_times": ["a batch of r²SCAN relaxations in our DFT code, 52 runs (108 atoms): 13 to 682 s each on 16 vCPUs (AMD EPYC).", "a batch of HSE06 relaxations in our DFT code, 27 runs (108 atoms): 48 to 1,475 s each on 16 vCPUs (AMD EPYC).", "a batch of HSE06 single points in our DFT code, 5 runs (108 atoms): 58 to 183 s each on 16 vCPUs (AMD EPYC)."]}